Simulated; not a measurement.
{"formula": "Ag3SnAs7", "space_group": "P2_1/m", "property": "electric field gradients and quadrupole couplings", "method": {"name": "r²SCAN", "program": "dft", "known_error": "In our tests on 74 crystals, 83 quadrupole couplings of various elements lay typically 10% from the measured ones, and within 25% four times in five, though small ones can be far off."}, "notes": ["The gradients are for atoms at rest. Vzz is the tensor's principal value of largest size. A coupling is the size of eQVzz/h, for the isotope's tabulated quadrupole moment Q (Stone, IAEA, INDC(NDS)-0833, 2021). A site's number counts its element's sites in the structure's order.", "Spin–orbit coupling is left out, which can move the gradients at and beside Sn. In our tests it moved some heavy elements' by next to nothing, and Bi's in Bi₂Se₃ by over half."], "caution": "Some of these results are doubtful; see the notes after them.", "values": {"sites": {"Ag1": {"Vzz_1e21_V_per_m2": 5.25, "asymmetry": 0.09}, "Ag2": {"Vzz_1e21_V_per_m2": -4.15, "asymmetry": 0.23}, "Sn": {"Vzz_1e21_V_per_m2": -10.8, "asymmetry": 0.43}, "As1": {"Vzz_1e21_V_per_m2": 12.9, "asymmetry": 0.95, "Vzz_axis": "along b", "isotope": "75As", "quadrupole_coupling_size_MHz": 96.7, "highest_NQR_line_MHz": 55.2}, "As2": {"Vzz_1e21_V_per_m2": -12.5, "asymmetry": 0.31, "Vzz_axis": "at 54° to its shortest bond (to As)", "isotope": "75As", "quadrupole_coupling_size_MHz": 93.8, "highest_NQR_line_MHz": 47.7}, "As3": {"Vzz_1e21_V_per_m2": -13.6, "asymmetry": 0.41, "Vzz_axis": "towards a neighbouring Ag", "isotope": "75As", "quadrupole_coupling_size_MHz": 103, "highest_NQR_line_MHz": 52.7}, "As4": {"Vzz_1e21_V_per_m2": -23.6, "asymmetry": 0.45, "Vzz_axis": "at 88° to its shortest bond (to As)", "isotope": "75As", "quadrupole_coupling_size_MHz": 178, "highest_NQR_line_MHz": 91.8}}}, "structure": {"cell": {"a": 6.731, "b": 11.744, "c": 6.804, "beta": 107.21}, "sites": [["Ag", "2e", 0.0484, 0.25, 0.3018], ["Ag", "4f", 0.3121, 0.6202, 0.6968], ["Sn", "2e", 0.6925, 0.25, 0.9499], ["As", "2e", 0.2888, 0.25, 0.7031], ["As", "4f", 0.1766, 0.0738, 0.8308], ["As", "4f", 0.2011, 0.5951, 0.2969], ["As", "4f", 0.2844, 0.0949, 0.2033]], "relaxed_in": "r²SCAN", "starting_structure": "a guess, made by putting other elements into another crystal's structure, and relaxing or resizing it with learned potentials"}, "ground_state": {"method": "r²SCAN", "program": "dft", "energy_above_hull_meV_per_atom": 0, "magnetic_order": "none"}, "notes_on_the_results": {"notes": ["By Löwdin's projections, As1's p orbital along the axis of Vzz holds 0.95 electrons, and the two across it 1.23 each on average; As3's p orbital along the axis of Vzz holds 1.37 electrons, and the two across it 1.03 each on average; As4's p orbital along the axis of Vzz holds 1.54 electrons, and the two across it 1.02 each on average. These counts move charge from anions to cations, so they compare only between sites with like neighbours, and to about 0.03 electron. In our tests such counts followed large changes of a gradient, but not always those of about 10%.", "Where the asymmetry is near 1, Vzz's sign and axis say little.", "The remaining notes are on the crystal's structure and ground state.", "In r²SCAN, a gap as narrow as this crystal's is often half the real one, or less."]}, "run_times": {"this_property": ["r²SCAN single point with electric field gradients (22 atoms, 90 k-points): 18 s on 16 vCPUs (AMD EPYC).", "r²SCAN single point (22 atoms, 90 k-points): 44 s on 16 vCPUs (Intel Xeon).", "Together these used 17 vCPU-minutes."]}}